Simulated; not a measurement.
{"formula": "GeS", "space_group": "Imm2", "property": "lattice thermal conductivity", "of": {"temperature_K": 300}, "method": {"name": "harmonic phonons by finite displacements in r²SCAN+rVV10", "program": "Our DFT code for the forces and phonopy 4.13 for the interpolation, with our own scripts for the force constants and sums", "known_error": "In our tests of r²SCAN, 11 of 136 crystals with a measured structure had an imaginary mode, and in 7 crystals whose lowest mode was at 20i to 73i cm⁻¹, VASP's lay within 9 cm⁻¹ of it."}, "notes": ["Wavevectors q are in the reciprocal axes of the conventional cell. After ≡ comes the shortest equivalent one."], "caution": "The crystal's structure or ground state is in some doubt; see the notes after the results.", "values": {"conductivity_W_per_m_K": null}, "structure": {"cell": {"a": 3.564, "b": 12.023, "c": 4.46}, "sites": [["Ge", "4d", 0, 0.1433, 0], ["S", "4d", 0, 0.3379, 0.136]], "relaxed_in": "r²SCAN+rVV10", "starting_structure": "a calculated one from the Alexandria database"}, "ground_state": {"method": "r²SCAN+rVV10", "program": "our DFT code", "energy_above_hull_meV_per_atom": 80, "magnetic_order": "none"}, "notes_on_the_results": {"notes": ["No conductivity was calculated, since the Boltzmann equation needs every phonon to be real.", "There are imaginary modes at 1 of the 5 wavevectors that were calculated. The lowest calculated mode is 33i cm⁻¹ at the zone-boundary point q = (0, 0, 1) ≡ (0, 1, 0). It has 70% of its kinetic energy on Ge and 30% on S, and moves the atoms mostly along c. So the crystal would distort at 0 K, unless zero-point motion prevents it. Heat can make such a structure stable, which harmonic phonons can't show. The interpolation between the waves goes down to 43i cm⁻¹, which may be its own error.", "The remaining notes are on the crystal's structure and ground state.", "Another structure of this formula, a measured one (COD 2107064) in space group Pnma, lies 60 meV per atom below the crystal.", "In r²SCAN+rVV10, a gap as narrow as this crystal's is often half the real one, or less."]}, "run_times": {"this_property": ["Our DFT code, r²SCAN+rVV10 single point (4 atoms, 576 k-points): 17 s on 4 vCPUs (Intel Xeon).", "Our DFT code, r²SCAN+rVV10 single point, 32 runs: from 4 s (4 atoms, 576 k-points) to 31 s (8 atoms, 288 k-points) on 16 vCPUs, summing to 6.2 min.", "Our DFT code, r²SCAN DFPT permittivity and Born charges with their ground state (4 atoms, 240 k-points, further k-points of its own for the field's response): 60 s on 4 vCPUs (Intel Xeon).", "phonopy, phonon spectrum and thermal properties from given force constants (4 atoms): 2 s on 4 vCPUs (AMD EPYC).", "phonopy, phonon density of states from given force constants (4 atoms): 2 s on 4 vCPUs (AMD EPYC).", "Together these used 1.8 vCPU-hours."]}}